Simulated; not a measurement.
{"series": "Bi on As in GaAs", "what_changes": "the dopant's concentration, and with it the shape of its ordered array", "about": "These values are gathered from the members' own records, and the series may have further members that aren't given here. A pair of members is compared in the methods that have both. The methods disagree on it if two put it in opposite orders, each by more than any stated margin, and it's otherwise too close to tell if one is within that margin. Signs are counted likewise. A percentage is null where the mean size is within the margin. Agreement between methods doesn't show that they're right.", "quantities": [{"quantity": "free electrons for each dopant, with holes negative", "methods_and_checks": ["Plane-wave PAW calculations in VASP 6.6.1 (our patched build) of ordered supercells with the undoped lattice, on r²SCAN's structures (with rVV10 in a layered host), with no spin–orbit coupling. Our own script unfolds their bands onto the host's."], "members": [{"member": "1.56% of the As sites (3.4×10²⁰ cm⁻³)", "r²SCAN": 0.0, "TASK": 0.0, "LAK": 0.0}, {"member": "3.12% of the As sites (6.9×10²⁰ cm⁻³)", "HSE06": 0.0, "r²SCAN": 0.0, "TASK": 0.0, "LAK": 0.0}, {"member": "6.25% of the As sites (1.4×10²¹ cm⁻³)", "HSE06": 0.0, "r²SCAN": 0.0, "TASK": 0.0, "LAK": 0.0}], "agreement": {"margin": 0.15, "all methods": {"on_each_member's_sign": {"agree": 0, "disagree": 0, "too_close_to_tell": 3}, "on_each_pair's_order": {"agree": 0, "disagree": 0, "too_close_to_tell": 3}}, "TASK against r²SCAN": {"on_each_member's_sign": {"agree": 0, "disagree": 0, "too_close_to_tell": 3}, "on_each_pair's_order": {"agree": 0, "disagree": 0, "too_close_to_tell": 3}, "mean_difference": 0.0, "mean_absolute_difference_as_percent_of_the_mean_size": null, "mean_absolute_difference_in_changes_between_members_as_percent_of_their_mean_size": null}, "LAK against r²SCAN": {"on_each_member's_sign": {"agree": 0, "disagree": 0, "too_close_to_tell": 3}, "on_each_pair's_order": {"agree": 0, "disagree": 0, "too_close_to_tell": 3}, "mean_difference": 0.0, "mean_absolute_difference_as_percent_of_the_mean_size": null, "mean_absolute_difference_in_changes_between_members_as_percent_of_their_mean_size": null}, "HSE06 against r²SCAN": {"on_each_member's_sign": {"agree": 0, "disagree": 0, "too_close_to_tell": 2}, "on_each_pair's_order": {"agree": 0, "disagree": 0, "too_close_to_tell": 1}, "mean_difference": 0.0, "mean_absolute_difference_as_percent_of_the_mean_size": null, "mean_absolute_difference_in_changes_between_members_as_percent_of_their_mean_size": null}}}, {"quantity": "the gap between the cell's own filled and empty bands, at the undoped lattice, in eV", "methods_and_checks": ["Plane-wave PAW calculations in VASP 6.6.1 (our patched build) of ordered supercells with the undoped lattice, on r²SCAN's structures (with rVV10 in a layered host), with no spin–orbit coupling. Our own script unfolds their bands onto the host's. It's over the k-points that were run, and counts the dopant's own bands. It's negative where they overlap, and isn't given where the carriers are clearly free or a band is partly filled. "], "members": [{"member": "1.56% of the As sites (3.4×10²⁰ cm⁻³)", "r²SCAN": 0.886, "TASK": 1.49, "LAK": 1.361}, {"member": "3.12% of the As sites (6.9×10²⁰ cm⁻³)", "HSE06": 1.232, "r²SCAN": 0.859, "TASK": 1.456, "LAK": 1.32}, {"member": "6.25% of the As sites (1.4×10²¹ cm⁻³)", "HSE06": 1.191, "r²SCAN": 0.823, "TASK": 1.41, "LAK": 1.261}], "agreement": {"margin": 0.01, "all methods": {"on_each_member's_sign": {"agree": 3, "disagree": 0}, "on_each_pair's_order": {"agree": 3, "disagree": 0}}, "TASK against r²SCAN": {"on_each_member's_sign": {"agree": 3, "disagree": 0}, "on_each_pair's_order": {"agree": 3, "disagree": 0}, "mean_difference": 0.596, "mean_absolute_difference_as_percent_of_the_mean_size": 69.6, "mean_absolute_difference_in_changes_between_members_as_percent_of_their_mean_size": 27.0}, "LAK against r²SCAN": {"on_each_member's_sign": {"agree": 3, "disagree": 0}, "on_each_pair's_order": {"agree": 3, "disagree": 0}, "mean_difference": 0.458, "mean_absolute_difference_as_percent_of_the_mean_size": 53.5, "mean_absolute_difference_in_changes_between_members_as_percent_of_their_mean_size": 58.7}, "HSE06 against r²SCAN": {"on_each_member's_sign": {"agree": 2, "disagree": 0}, "on_each_pair's_order": {"agree": 1, "disagree": 0}, "mean_difference": 0.371, "mean_absolute_difference_as_percent_of_the_mean_size": 44.1, "mean_absolute_difference_in_changes_between_members_as_percent_of_their_mean_size": 13.9}}}, {"quantity": "the change in the gap between the host's band edges, at the undoped lattice, in eV", "methods_and_checks": ["Plane-wave PAW calculations in VASP 6.6.1 (our patched build) of ordered supercells with the undoped lattice, on r²SCAN's structures (with rVV10 in a layered host), with no spin–orbit coupling. Our own script unfolds their bands onto the host's. None of these functionals has the carriers' dynamical screening, which narrows a real doped crystal's gap, and only the hybrid has part of their exchange. The gap's narrowing by carriers missed our check: for Si in β-Ga₂O₃ and Zn in GaAs, HSE06 gave only about 12% of that inferred from measurements, and the meta-GGAs about 5%. For 11 isovalent dopants in tetrahedral hosts and In₂O₃, HSE06's change of gap, with the lattice free, always had the measured sign, and a median error of 0.02 eV, or 18% (15 to 34% in the meta-GGAs). It missed our check on the differences between one host's dopants. The array's shape matters. For 147 dopants in two shapes of cell, scaled to one concentration, r²SCAN's change of gap differed by a median of 0.012 eV (28% of it), and for one in ten by over 0.04 eV, or more than its own size. The edges are the host's own, at Γ and at Γ, and each is the mean of any states that the dopant splits, at one k-point of the cell. Its own states, a split-off one or another valley may lie further into the gap."], "members": [{"member": "1.56% of the As sites (3.4×10²⁰ cm⁻³)", "r²SCAN": -0.039, "TASK": -0.051, "LAK": -0.054}, {"member": "3.12% of the As sites (6.9×10²⁰ cm⁻³)", "HSE06": -0.072, "r²SCAN": -0.067, "TASK": -0.093, "LAK": -0.093}, {"member": "6.25% of the As sites (1.4×10²¹ cm⁻³)", "HSE06": -0.109, "r²SCAN": -0.101, "TASK": -0.127, "LAK": -0.143}], "agreement": {"margin": 0.01, "all methods": {"on_each_member's_sign": {"agree": 3, "disagree": 0}, "on_each_pair's_order": {"agree": 3, "disagree": 0}}, "TASK against r²SCAN": {"on_each_member's_sign": {"agree": 3, "disagree": 0}, "on_each_pair's_order": {"agree": 3, "disagree": 0}, "mean_difference": -0.0213, "mean_absolute_difference_as_percent_of_the_mean_size": 30.9, "mean_absolute_difference_in_changes_between_members_as_percent_of_their_mean_size": 22.6}, "LAK against r²SCAN": {"on_each_member's_sign": {"agree": 3, "disagree": 0}, "on_each_pair's_order": {"agree": 3, "disagree": 0}, "mean_difference": -0.0277, "mean_absolute_difference_as_percent_of_the_mean_size": 40.1, "mean_absolute_difference_in_changes_between_members_as_percent_of_their_mean_size": 43.5}, "HSE06 against r²SCAN": {"on_each_member's_sign": {"agree": 2, "disagree": 0}, "on_each_pair's_order": {"agree": 1, "disagree": 0}, "mean_difference": -0.0065, "mean_absolute_difference_as_percent_of_the_mean_size": 7.7, "mean_absolute_difference_in_changes_between_members_as_percent_of_their_mean_size": 8.8}}}, {"quantity": "the change in the gap once the lattice is free, in eV", "methods_and_checks": ["Plane-wave PAW calculations in VASP 6.6.1 (our patched build) of ordered supercells with the undoped lattice, on r²SCAN's structures (with rVV10 in a layered host), with no spin–orbit coupling. Our own script unfolds their bands onto the host's. None of these functionals has the carriers' dynamical screening, which narrows a real doped crystal's gap, and only the hybrid has part of their exchange. The gap's narrowing by carriers missed our check: for Si in β-Ga₂O₃ and Zn in GaAs, HSE06 gave only about 12% of that inferred from measurements, and the meta-GGAs about 5%. For 11 isovalent dopants in tetrahedral hosts and In₂O₃, HSE06's change of gap, with the lattice free, always had the measured sign, and a median error of 0.02 eV, or 18% (15 to 34% in the meta-GGAs). It missed our check on the differences between one host's dopants. The array's shape matters. For 147 dopants in two shapes of cell, scaled to one concentration, r²SCAN's change of gap differed by a median of 0.012 eV (28% of it), and for one in ten by over 0.04 eV, or more than its own size. The edges are the host's own, at Γ and at Γ, and each is the mean of any states that the dopant splits, at one k-point of the cell. Its own states, a split-off one or another valley may lie further into the gap. To that is added the undoped host's change of gap, in r²SCAN, under the strain that would free the doped cell."], "members": [{"member": "1.56% of the As sites (3.4×10²⁰ cm⁻³)", "r²SCAN": -0.083, "TASK": -0.095, "LAK": -0.098}, {"member": "3.12% of the As sites (6.9×10²⁰ cm⁻³)", "HSE06": -0.16, "r²SCAN": -0.156, "TASK": -0.182, "LAK": -0.182}, {"member": "6.25% of the As sites (1.4×10²¹ cm⁻³)", "HSE06": -0.287, "r²SCAN": -0.279, "TASK": -0.305, "LAK": -0.321}], "agreement": {"margin": 0.01, "all methods": {"on_each_member's_sign": {"agree": 3, "disagree": 0}, "on_each_pair's_order": {"agree": 3, "disagree": 0}}, "TASK against r²SCAN": {"on_each_member's_sign": {"agree": 3, "disagree": 0}, "on_each_pair's_order": {"agree": 3, "disagree": 0}, "mean_difference": -0.0213, "mean_absolute_difference_as_percent_of_the_mean_size": 12.4, "mean_absolute_difference_in_changes_between_members_as_percent_of_their_mean_size": 7.1}, "LAK against r²SCAN": {"on_each_member's_sign": {"agree": 3, "disagree": 0}, "on_each_pair's_order": {"agree": 3, "disagree": 0}, "mean_difference": -0.0277, "mean_absolute_difference_as_percent_of_the_mean_size": 16.0, "mean_absolute_difference_in_changes_between_members_as_percent_of_their_mean_size": 13.8}, "HSE06 against r²SCAN": {"on_each_member's_sign": {"agree": 2, "disagree": 0}, "on_each_pair's_order": {"agree": 1, "disagree": 0}, "mean_difference": -0.006, "mean_absolute_difference_as_percent_of_the_mean_size": 2.8, "mean_absolute_difference_in_changes_between_members_as_percent_of_their_mean_size": 3.3}}}, {"quantity": "the lattice's mean linear strain over the dopants' density, in Å³", "methods_and_checks": ["r²SCAN in VASP 6.6.1 (our patched build): the stress of an ordered supercell, relaxed at the undoped lattice, over the host's stiffness. Against measured lattices, for 17 dopants in Si, Ge, diamond, GaAs, GaSb and two oxides, the median error in the strain over the dopants' density was 0.25 Å³, or 9%, with every sign right, which passed our check. In those oxides, Nb's in SrTiO₃ was 1% too large, and Sn's in In₂O₃ 37% too small. It has no layered host."], "members": [{"member": "1.56% of the As sites (3.4×10²⁰ cm⁻³)", "r²SCAN": 5.34}, {"member": "3.12% of the As sites (6.9×10²⁰ cm⁻³)", "r²SCAN": 5.39}, {"member": "6.25% of the As sites (1.4×10²¹ cm⁻³)", "r²SCAN": 5.4}]}]}